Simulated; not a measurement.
{"formula": "Ba3Ga2(HPO3)6", "space_group": "R-3", "property": "spin–orbit splittings at the band edges", "method": {"name": "r²SCAN with spin–orbit coupling", "program": "dft", "known_error": "In our tests on 11 semiconductors with no atom heavier than tellurium, r²SCAN's split-off energies were typically 5% under the measured ones (in Carrier and Wei, arXiv:cond-mat/0403409), while its gaps are usually too narrow, and its spin splittings have had only one test against measurement (Sakano et al., arXiv:1205.3005)."}, "notes": ["The bands, and so the gap, were made self-consistent with spin–orbit coupling, with no atom moved.", "The crystal has an inversion, which with time reversal keeps every level twofold, so no band's spins are split.", "Coordinates of k are in the reciprocal axes of the conventional cell.", "The remaining notes are on the crystal's structure and ground state.", "The gap in r²SCAN is typically 20 to 30% too narrow, by our tests."], "values": {"r²SCAN_gap_without_the_coupling_eV": 6.02, "r²SCAN_gap_with_the_coupling_eV": 6.02, "valence_top_at": "zone-boundary point k = (0, 1, 0.5)", "conduction_bottom_at": "Γ", "valence_spin_splitting_meV": 0, "valence_spin_splitting_coefficient_α_eV_Å": 0, "conduction_spin_splitting_meV": 0, "conduction_spin_splitting_coefficient_α_eV_Å": 0}, "structure": {"cell": {"a": 15.739, "c": 12.699}, "sites": [["Ba", "18f", 0.0088, 0.2606, 0.9176], ["Ga", "3a", 0, 0, 0], ["Ga", "9e", 0.5, 0, 0], ["H", "18f", 0.027, 0.8806, 0.5655], ["H", "18f", 0.0345, 0.9311, 0.7565], ["P", "18f", 0.0202, 0.1512, 0.1795], ["P", "18f", 0.0515, 0.8067, 0.5533], ["O", "18f", 0.0236, 0.5241, 0.2828], ["O", "18f", 0.0369, 0.2896, 0.4046], ["O", "18f", 0.0467, 0.8109, 0.855], ["O", "18f", 0.0593, 0.1192, 0.0848], ["O", "18f", 0.0592, 0.7941, 0.4346], ["O", "18f", 0.1074, 0.8879, 0.2431]], "relaxed_in": "r²SCAN", "starting_structure": "a measured one from the Crystallography Open Database"}, "ground_state": {"method": "r²SCAN", "program": "dft", "energy_above_hull_meV_per_atom": 0, "magnetic_order": "none"}, "notes_on_the_results": {"notes": ["Without the coupling, neither edge is a threefold level that lies clear of the other bands, so no split-off energy is given."]}, "run_times": {"this_property": ["r²SCAN+SOC single point with band energies (70 atoms, 3×3×3 k-mesh, with a search for the band edges over many further k-points): 65 s on 16 vCPUs (AMD EPYC)."]}}